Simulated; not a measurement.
{"formula": "Ba8In8O19", "space_group": "Cm", "property": "surface energy and band edges", "of": {"face": "(0 0 1)", "terminations": ["half a plane of Ba, with In at 1.55 Å beneath it as cut", "half a plane of Ba, with Ba2O2 at 0.11 Å beneath it as cut"]}, "method": {"name": "r²SCAN on a slab", "program": "dft"}, "notes": ["The cut leaves half of one plane on each side, and a face that ends in a whole plane can have very different values.", "The cut breaks 16.8 Ba–O (2.64 to 3.18 Å), 2.8 In–O (2.14 Å) and 1.4 In–In (3.03 Å) bonds per nm², for the two new faces together.", "The slab's two sides differ, so its energy and stress are their means, and any pair of numbers is in the order of the terminations.", "The slab is bare and stoichiometric. A learned potential (PET-OMat) chose its cut.", "The remaining notes are on the crystal's structure and ground state.", "The gap of an oxide of Zn, Cd, In or tetravalent Sn in r²SCAN is often half the real one."], "caution": "Some of these results are doubtful; see the notes after them.", "values": {"mean_surface_energy_J_per_m2": null, "ionisation_energy_eV": null, "electron_affinity_eV": null}, "structure": {"cell": {"a": 8.632, "b": 16.593, "c": 8.498, "beta": 91.66}, "sites": [["Ba", "4b", 0, 0.1372, 0], ["Ba", "4b", -0.0008, 0.36, 0.5024], ["Ba", "4b", 0.0183, 0.3614, 0.9884], ["Ba", "4b", 0.0235, 0.1454, 0.4871], ["In", "2a", 0.2398, 0, 0.7801], ["In", "2a", 0.3007, 0, 0.2261], ["In", "2a", 0.7503, 0, 0.3308], ["In", "2a", 0.8013, 0, 0.6852], ["In", "4b", 0.2585, 0.2526, 0.2419], ["In", "4b", 0.2576, 0.2527, 0.7441], ["O", "2a", 0.0053, 0, 0.8278], ["O", "2a", 0.365, 0, 0.9926], ["O", "2a", 0.5077, 0, 0.3554], ["O", "4b", 0.0074, 0.2412, 0.7469], ["O", "4b", 0.008, 0.2595, 0.2471], ["O", "4b", 0.2162, 0.1133, 0.2605], ["O", "4b", 0.2198, 0.3883, 0.7602], ["O", "4b", 0.2604, 0.2583, 0.4926], ["O", "4b", 0.2619, 0.243, 0.9933], ["O", "4b", 0.275, 0.1144, 0.702], ["O", "4b", 0.2832, 0.39, 0.2181]], "relaxed_in": "r²SCAN", "starting_structure": "a calculated one from the Materials Project", "slab": {"atoms": 105, "thickness_A": 25.5, "surface_cell": {"a": 8.63, "b": 9.35, "gamma": 62.5}}}, "ground_state": {"method": "r²SCAN", "program": "dft", "energy_above_hull_meV_per_atom": 15, "magnetic_order": "none"}, "notes_on_the_results": {"notes": ["As cut, the slab has an electric field inside, from a polar cut or from charge that passes between its sides, and it wasn't relaxed. Another termination of this face needn't have one. Such a field tilts a slab's levels, and makes its energy depend on its thickness. So its figures are unreliable, and none is given as a value."], "on_the_method": {"known_error": "None applies, since it gives no value."}}, "run_times": {"this_property": ["The learned potential PET-OMat, first guess at the structure, which DFT may not use (35 atoms): 10 s on 4 vCPUs (AMD EPYC).", "The learned potential PET-OMat, screening and relaxations of candidate slabs, 5 runs: from 75 s (at most 128 atoms, 1 face) to 5.3 min (at most 128 atoms, 12 faces) on 16 vCPUs, summing to 16 min.", "r²SCAN single point, 22 runs: from 13 s (35 atoms, 3×3×3 k-mesh) to 10 min (105 atoms, 42 k-points, cell with vacuum) on 16 vCPUs, summing to 58 min.", "r²SCAN single point, 3 runs: from 20 s (35 atoms, 3×3×3 k-mesh) to 42 s (70 atoms, 9 k-points, cell with vacuum) on 16 vCPUs (AMD EPYC), summing to 86 s.", "r²SCAN single point (35 atoms, 336 k-points): 9 s on one H100 GPU.", "r²SCAN relaxation in a fixed cell (70 atoms, 4 k-points, cell with vacuum, 6 steps): 37 s on 16 vCPUs (AMD EPYC).", "r²SCAN relaxation in a fixed cell, 3 runs (4 k-points, cell with vacuum): from 42 s (70 atoms, 6 steps) to 1.9 min (105 atoms, 7 steps) on 16 vCPUs (AMD EPYC), summing to 4.0 min.", "r²SCAN single point with band energies, 3 runs: from 16 s (35 atoms, 3×3×3 k-mesh, bands at 1 k-point) to 3.6 min (105 atoms, 9 k-points, bands at 20 k-points, cell with vacuum) on 16 vCPUs (AMD EPYC), summing to 7.2 min.", "r²SCAN single point with band energies (35 atoms, 20 k-points, bands at 1 k-point): 34 s on 4 vCPUs (AMD EPYC).", "HSE06 single point with band energies (35 atoms, 3×3×3 k-mesh, bands at 3 k-points): 50 s on 32 vCPUs (Intel Xeon).", "HSE06 single point, 2 runs (70 atoms, 4 k-points, cell with vacuum): 1.8 to 2.4 min each on 16 vCPUs.", "Together these used 25 vCPU-hours and 9 s of an H100.", "These runs were for 7 cuts of its faces together."]}}